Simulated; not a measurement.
{"formula": "Sr2Bi3", "space_group": "Pnna", "property": "surface energy and work function", "of": {"face": "(0 1 0)", "termination": "half a plane of SrBi, with Bi at 1.28 Å beneath it as cut"}, "method": {"name": "r²SCAN+rVV10 on a slab", "program": "dft", "known_error": "In our r²SCAN tests, work functions were 0.2 eV too low on average and up to 0.7 (37 faces of 16 crystals), and five elements' mean surface energies within 21% of measurement; compounds' are untested."}, "notes": ["The surface stress is rough: in our test on one face of a metal, it went from 0.8 to 1.9 N/m with the mesh and the thickness.", "The cut leaves half of one plane on each side, and a face that ends in a whole plane can have very different values.", "The slab is bare and stoichiometric. A learned potential (PET-OMat) chose its cut and starting positions, from which r²SCAN+rVV10 relaxed it. A reconstruction may have been missed, and no other thickness was tried.", "The values leave out spin–orbit coupling."], "caution": "Some of these results are doubtful; see the notes after them.", "structure": {"cell": {"a": 15.586, "b": 6.802, "c": 6.612}, "sites": [["Sr", "4c", 0.25, 0, 0.06], ["Sr", "4d", 0.0005, 0.25, 0.25], ["Bi", "4d", 0.4278, 0.25, 0.25], ["Bi", "8e", 0.1547, 0.0623, 0.5787]], "relaxed_in": "r²SCAN+rVV10", "starting_structure": "a measured one from the Crystallography Open Database", "slab": {"atoms": 40, "thickness_A": 13.6, "surface_cell": {"a": 6.61, "b": 15.59, "gamma": 90.0}}}, "values": {"surface_energy_J_per_m2": 0.6, "work_function_eV": null, "tensile_surface_stress_averaged_over_directions_N_per_m": 0.5, "outer_atoms_move_out_from_slab_middle_A": {"Sr": -0.28, "Bi": -0.08}}, "ground_state": {"method": "r²SCAN+rVV10", "program": "dft", "energy_above_hull_meV_per_atom": 0, "magnetic_order": "none"}, "notes_on_the_results": {"notes": ["The crystal has next to no gap, but the slab has one of 0.26 eV, and its Fermi level is taken at the middle of that. So its levels are unreliable, and aren't given as values.", "The cut breaks 13.6 Sr–Bi (3.41 to 3.58 Å), 3.9 Bi–Bi (3.30 to 3.41 Å) and 1.9 Sr–Sr (4.23 Å) bonds per nm², besides 2.9 Sr–Bi (4.20 Å) contacts, for the two new faces together.", "Another cut of this face gives 0.59 J/m², as the mean of its two sides.", "The remaining notes are on the crystal's structure and ground state.", "An estimate puts this formula's other structure higher. It rests on a stored DFT result in the DFT code's r²SCAN, shifted by a fit to the scale of the DFT code's r²SCAN+rVV10. Only the shift depends on a structure that a learned potential relaxed."]}, "run_times": {"this_property": ["The learned potential PET-OMat, first guess at the structure, which DFT may not use (20 atoms): 10 s on 4 vCPUs (AMD EPYC).", "The learned potential PET-OMat, screening and relaxations of candidate slabs, 3 runs (at most 112 atoms): from 62 s (1 face) to 6.5 min (13 faces) on 16 vCPUs, summing to 9.0 min.", "r²SCAN+rVV10 relaxation in a fixed cell, 5 runs (cell with vacuum): from 52 s (20 atoms, 36 k-points, 6 steps) to 2.3 min (40 atoms, 18 k-points, 7 steps) on 16 vCPUs (AMD EPYC), summing to 8.2 min.", "r²SCAN+rVV10 single point, 9 runs: from 46 s (20 atoms, 360 k-points) to 2.1 min (40 atoms, 36 k-points, cell with vacuum) on 16 vCPUs (AMD EPYC), summing to 13 min.", "r²SCAN+rVV10 single point with band energies, 2 runs (40 atoms, 36 k-points, bands at 17 k-points, cell with vacuum): 1.9 to 3.0 min each on 16 vCPUs (AMD EPYC).", "Together these used 9.3 vCPU-hours.", "These runs were for 5 cuts of its faces together."]}}